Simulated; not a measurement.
{"formula": "LiAgPuF6", "space_group": "P-31c", "property": "relaxed structure and formation energy", "method": {"name": "r²SCAN+U (U = 1 eV on Pu)", "program": "dft", "known_error": "On 18 oxides and halides of Np and Pu in our tests, each left out of the fit of its elements' energies, it missed measured formation enthalpies by 0.04 eV per atom on average, but, partly against estimated enthalpies, it put some halides 0.05 to 0.27 too low."}, "notes": ["A learned potential took the relaxation's first steps, and DFT finished it. No distortion of lower symmetry was looked for, except any that an order of spins or orbitals brings, so the crystal may be unstable against one.", "The values with spin–orbit coupling rest on a further run, with no atom moved and the spins started along c. All the others leave it out.", "The hull is built from a list of measured and predicted phases of these elements, in the same method. Most of those were relaxed by a learned potential and then loosely by DFT, which in a few left the potential's cell as it was.", "The energies of the metals with a U, and of O₂, F₂ and Cl₂, each have a shift that is fitted to measured formation enthalpies.", "The density takes Pu's mass number as 244.", "The formation energy is relative to bcc Li, fcc Ag, Pu's fitted energy and F₂'s fitted energy.", "Our list of phases has no other structure of this formula, so none was compared.", "The moments on plutonium are the spins alone, without the orbital moment, which opposes the spin and is usually as large or larger. The real moments on plutonium, and their order, may be quite different, or they may vanish.", "Plutonium has no stable isotope, so this crystal is radioactive.", "The formation energy isn't corrected for spin–orbit coupling.", "In our tests on NpO₂ and PuO₂, the gap in r²SCAN+U was 0.9 to 1.4 eV too narrow (against the measured gaps in McCleskey et al., J. Appl. Phys. 113, 013515, 2013).", "r²SCAN+U can choose the wrong magnetic order, or give one to a crystal that really has none."], "caution": "Some of these results are doubtful; see the notes after them.", "values": {"formation_energy_eV_per_atom": -3.055, "energy_above_hull_meV_per_atom": 88, "band_gap_eV": 1.36, "gap_is_direct": true, "least_direct_gap_eV": 1.36, "density_g_per_cm3": 5.86, "volume_Å3_per_atom": 14.88, "magnetic_order": "ferromagnetic", "kind_of_order_is_decided_in_this_method": false, "net_moment_μB_per_formula_unit": 4.0, "band_gap_with_spin_orbit_eV": 1.4, "dimensions_of_bonding": 3, "is_polar": false, "nearest_neighbours_Å": {"Li–F": 2.04, "Pu–F": 2.17, "Ag–F": 2.45}, "neighbours": {"Li": "6 F at 2.04 Å [LiF₆ octahedron, angles 82 to 94°]", "Ag": "6 F at 2.45 Å [AgF₆ octahedron]", "Pu": "6 F at 2.17 Å [PuF₆ octahedron, angles 77 to 97°]", "F": "1 Li at 2.04 Å, 1 Pu at 2.17 Å and 1 Ag at 2.45 Å"}, "shortest_distances_of_other_pairs_Å": {"Li–Pu": 3.24}, "lowest_mixture_of_other_formulas": [{"formula": "Ag2PuF6", "space_group": "P-62m", "share_of_atoms": 0.5, "formation_energy_eV_per_atom": -2.712, "structure_is_from": "our own calculations"}, {"formula": "Li2PuF6", "space_group": "P-31m", "share_of_atoms": 0.5, "formation_energy_eV_per_atom": -3.575, "structure_is_from": "OQMD"}], "energy_above_that_mixture_meV_per_atom": 88}, "structure": {"cell": {"a": 5.604, "c": 9.848}, "sites": [["Li", "2c", "1/3", "2/3", 0.25], ["Ag", "2b", 0, 0, 0], ["Pu", "2d", "2/3", "1/3", 0.25], ["F", "12i", 0.0175, 0.3709, 0.1384]], "relaxed_in": "r²SCAN+U (U = 1 eV on Pu)", "before_relaxation": {"source": "a calculated one from the Alexandria database", "space_group": "P-31c", "cell": {"a": 5.642, "c": 10.312}, "sites": [["Li", "2c", "1/3", "2/3", 0.25], ["Ag", "2b", 0, 0, 0], ["Pu", "2d", "2/3", "1/3", 0.25], ["F", "12i", 0.0092, 0.365, 0.1406]]}}, "notes_on_the_results": {"notes": ["The lowest orders that were compared lie within 1 meV per magnetic atom of each other, so in this method the crystal would order only below about 10 K, if at all, unless other pairs of spins couple more strongly.", "Through its 6 F, Li shares edges with 3 Pu, and corners with 6 Ag. Through its 6 F, Ag shares corners with 6 Li and 6 Pu. Through its 6 F, Pu shares edges with 3 Li, and corners with 6 Ag.", "The magnetic order is undecided, since the lowest states are too close to rank with confidence.", "An order of the f orbitals strains the crystal by up to 1.7% and shifts atoms by up to 0.06 Å, which is averaged out in the structure that is given.", "Occupations of the f shells' natural orbitals, out of 1 for each spin, with U = 1 eV on Pu: Pu, majority 0.99 × 4, 0.15, 0.12, 0.08 and minority 0.11, 0.10, 0.09, 0.04 × 2, 0.03, 0.01. These 5f orbitals are found without spin–orbit coupling, which would mix them, so the real states are combinations of them.", "The electrons with a U may settle in several states, and this is the lowest that a search found in this cell. The orbitals with a U have less symmetry than the starting structure, and the atoms were free to follow. An order of f orbitals can distort a crystal far more here than it really does.", "The band gap is direct, at a point near k = (0.16, 0.16, 0.41). Both edges of the gap belong to the majority spin. The conduction bands are as low at Γ, to within 0.01 eV. Here k is in the reciprocal axes of the conventional cell."]}, "run_times": {"relaxation_and_ground_state": ["The learned potential PET-OMat, first guess at the structure, which DFT may not use (18 atoms): 9 s on 4 vCPUs (AMD EPYC).", "r²SCAN+U single point, 9 runs (18 atoms, spin-polarised): from 18 s (24 k-points, light settings) to 47 s (48 k-points) on 4 vCPUs, summing to 4.1 min.", "r²SCAN+U single point, 8 runs (36 atoms, 16 k-points, spin-polarised, light settings): 10 to 16 s each on 16 vCPUs (AMD EPYC), summing to 96 s.", "r²SCAN+U search for the lowest filling of the orbitals, 3 runs (18 atoms, 12 k-points, spin-polarised, light settings): 16 to 83 s each on 4 vCPUs, summing to 3.0 min.", "r²SCAN+U relaxation, 5 runs (18 atoms, spin-polarised): from 41 s (144 k-points, 2 steps) to 1.7 min (48 k-points, 14 steps) on 16 vCPUs, summing to 5.5 min.", "r²SCAN+U single point with band energies, 4 runs (18 atoms, spin-polarised): from 12 s (24 k-points, bands at 19 k-points) to 29 s (144 k-points, bands at 77 k-points) on 16 vCPUs (AMD EPYC), summing to 91 s.", "r²SCAN+U+SOC single point with band energies (18 atoms, 24 k-points, bands at 19 k-points): 63 s on 16 vCPUs (AMD EPYC).", "Together these used 3.0 vCPU-hours."]}}